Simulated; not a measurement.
{"series": "Exchange of hydroxide, oxide or water for C₂H₅NO₂, to give M(III) with 1 × glycinate, at a net charge of −1", "what_changes": "the element M", "about": "These values are gathered from the members' own records, and the series may have further members that aren't given here. A pair of members is compared in the methods that have both. The methods disagree on it if two put it in opposite orders, each by more than any stated margin, and it's otherwise too close to tell if one is within that margin. Signs are counted likewise. A percentage is null where the mean size is within the margin. Agreement between methods doesn't show that they're right.", "quantities": [{"quantity": "log₁₀ K of exchange, with 12 outer waters", "methods_and_checks": ["Single points in def2-TZVPD and SMD water, with any CCSD(T) in a local approximation (DLPNO) and near its basis limit, on B3LYP-D4's structures and vibrations of the lowest forms that a learned potential proposed, at 25 °C. Any CCSD(T) has ωB97M-V's outer waters. All methods share their arrangements, which scatter by about 6 kJ/mol a solute, so small differences between members may be chance. We found too few measured constants of this sort to check it. As a rough guide, this is the check of our binding constants. Against 553 binding constants that were measured, or follow from measured constants, ωB97M-V's values with 12 outer waters were 2.5 powers of ten off on average (50% of their mean size), with a mean error of +1.8."], "members": [{"member": "B", "note": "[B(OH)₄]⁻ + C₂H₅NO₂ ⇌ [B(C₂H₄NO₂)(OH)₃]⁻ + H₂O.", "ωB97M-V": -2.4, "PBE0-D3(BJ)": -2.5, "r²SCAN-D4": -3.7, "CCSD(T)": -2.0}, {"member": "Sb", "note": "[Sb(OH)₄]⁻ + C₂H₅NO₂ ⇌ [Sb(C₂H₄NO₂)(OH)₃]⁻ + H₂O.", "ωB97M-V": 1.3, "PBE0-D3(BJ)": 0.9, "r²SCAN-D4": -0.4, "CCSD(T)": 1.9}], "agreement": {"margin": 0.5, "all methods": {"on_each_member's_sign": {"agree": 1, "disagree": 0, "too_close_to_tell": 1}, "on_each_pair's_order": {"agree": 1, "disagree": 0}}, "PBE0-D3(BJ) against ωB97M-V": {"on_each_member's_sign": {"agree": 2, "disagree": 0}, "on_each_pair's_order": {"agree": 1, "disagree": 0}, "mean_difference": -0.25, "mean_absolute_difference_as_percent_of_the_mean_size": 13.5, "mean_absolute_difference_in_changes_between_members_as_percent_of_their_mean_size": 8.1}, "r²SCAN-D4 against ωB97M-V": {"on_each_member's_sign": {"agree": 1, "disagree": 0, "too_close_to_tell": 1}, "on_each_pair's_order": {"agree": 1, "disagree": 0}, "mean_difference": -1.5, "mean_absolute_difference_as_percent_of_the_mean_size": 81.1, "mean_absolute_difference_in_changes_between_members_as_percent_of_their_mean_size": 10.8}, "CCSD(T) against ωB97M-V": {"on_each_member's_sign": {"agree": 2, "disagree": 0}, "on_each_pair's_order": {"agree": 1, "disagree": 0}, "mean_difference": 0.5, "mean_absolute_difference_as_percent_of_the_mean_size": 27.0, "mean_absolute_difference_in_changes_between_members_as_percent_of_their_mean_size": 5.4}}}, {"quantity": "log₁₀ K of exchange, with no outer waters", "methods_and_checks": ["Single points in def2-TZVPD and SMD water, with any CCSD(T) in a local approximation (DLPNO) and near its basis limit, on B3LYP-D4's structures and vibrations of the lowest forms that a learned potential proposed, at 25 °C. Each species' form was chosen by ωB97M-V, allowing for outer waters, and so needn't be its lowest without them, or in another method. We found too few measured constants of this sort to check it. As a rough guide, this is the check of our binding constants. Against 553 binding constants that were measured, or follow from measured constants, ωB97M-V's values with no outer waters were 9.3 powers of ten off on average (185% of their mean size), with a mean error of +9.3."], "members": [{"member": "B", "note": "[B(OH)₄]⁻ + C₂H₅NO₂ ⇌ [B(C₂H₄NO₂)(OH)₃]⁻ + H₂O.", "ωB97M-V": 0.4, "PBE0-D3(BJ)": 0.8, "r²SCAN-D4": 0.3, "LC-ωPBE-D3(BJ)": 0.4, "CCSD(T)": 0.8}, {"member": "Sb", "note": "[Sb(OH)₄]⁻ + C₂H₅NO₂ ⇌ [Sb(C₂H₄NO₂)(OH)₃]⁻ + H₂O.", "ωB97M-V": 4.1, "PBE0-D3(BJ)": 4.8, "r²SCAN-D4": 3.7, "LC-ωPBE-D3(BJ)": 4.4, "CCSD(T)": 4.6}], "agreement": {"margin": 0.5, "all methods": {"on_each_member's_sign": {"agree": 1, "disagree": 0, "too_close_to_tell": 1}, "on_each_pair's_order": {"agree": 1, "disagree": 0}}, "PBE0-D3(BJ) against ωB97M-V": {"on_each_member's_sign": {"agree": 1, "disagree": 0, "too_close_to_tell": 1}, "on_each_pair's_order": {"agree": 1, "disagree": 0}, "mean_difference": 0.55, "mean_absolute_difference_as_percent_of_the_mean_size": 24.4, "mean_absolute_difference_in_changes_between_members_as_percent_of_their_mean_size": 8.1}, "r²SCAN-D4 against ωB97M-V": {"on_each_member's_sign": {"agree": 1, "disagree": 0, "too_close_to_tell": 1}, "on_each_pair's_order": {"agree": 1, "disagree": 0}, "mean_difference": -0.25, "mean_absolute_difference_as_percent_of_the_mean_size": 11.1, "mean_absolute_difference_in_changes_between_members_as_percent_of_their_mean_size": 8.1}, "LC-ωPBE-D3(BJ) against ωB97M-V": {"on_each_member's_sign": {"agree": 1, "disagree": 0, "too_close_to_tell": 1}, "on_each_pair's_order": {"agree": 1, "disagree": 0}, "mean_difference": 0.15, "mean_absolute_difference_as_percent_of_the_mean_size": 6.7, "mean_absolute_difference_in_changes_between_members_as_percent_of_their_mean_size": 8.1}, "CCSD(T) against ωB97M-V": {"on_each_member's_sign": {"agree": 1, "disagree": 0, "too_close_to_tell": 1}, "on_each_pair's_order": {"agree": 1, "disagree": 0}, "mean_difference": 0.45, "mean_absolute_difference_as_percent_of_the_mean_size": 20.0, "mean_absolute_difference_in_changes_between_members_as_percent_of_their_mean_size": 2.7}}}, {"quantity": "the product's shortest bond from the centre to that ligand, in Å", "methods_and_checks": ["B3LYP-D4 in C-PCM water, with no outer waters. Each species' form was chosen by ωB97M-V, allowing for outer waters, and so needn't be its lowest without them, or in another method."], "members": [{"member": "B", "note": "In [B(C₂H₄NO₂)(OH)₃]⁻.", "B3LYP-D4": 1.688}, {"member": "Sb", "note": "In [Sb(C₂H₄NO₂)(OH)₃]⁻.", "B3LYP-D4": 2.541}]}]}